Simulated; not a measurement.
{"formula": "Ga3AlP4", "space_group": "I-42m", "property": "point defect", "of": {"defect": "Si on Al's site"}, "method": {"name": "r²SCAN supercell at one k-point, searched from several starting structures in PBEsol, corrected for its size, and set against HSE06's band edges", "program": "VASP 6.6.1, with our DFT code for the band edges and the permittivity, and pydefect 0.10.1 for the correction", "known_error": "Twenty donors' levels were 0.15 eV from measured ones on average, but the seven deeper than 0.1 eV were 0.4 off and the worst 1.4; formation energies were 0.5 eV off for Schottky and Frenkel pairs, nearly all in halides, and a like calculation of neutral oxygen vacancies was 0.8 eV off."}, "notes": ["Only the nearest neighbours are listed, so longer bonds may be left out.", "The remaining notes are on the crystal's structure and ground state.", "The gap in r²SCAN is typically 20 to 30% too narrow, by our tests."], "caution": "Some of these results are doubtful; see the notes after them.", "structure": {"cell": {"a": 5.459, "c": 10.918}, "sites": [["Ga", "2a", 0, 0, 0], ["Ga", "4d", 0, 0.5, 0.25], ["Al", "2b", 0, 0, 0.5], ["P", "8i", 0.2503, 0.2503, 0.375]], "relaxed_in": "r²SCAN", "starting_structure": "a calculated one from the Alexandria database"}, "values": {"host_band_gap_eV": 2.29, "stable_charges": [1, 0], "transition_levels": [{"charges": "+1/0", "above_valence_band_eV": 2.24, "below_conduction_band_eV": 0.04, "kind": "shallow donor"}], "formation_energy_with_fermi_level_at_valence_band_top_eV": {"+1": -1.02, "0": 1.22, "-1": 3.86}, "formation_energy_with_fermi_level_in_mid_gap_eV": 0.12, "growth_for_these_energies": {"favours_the_defect": "most", "chemical_potentials_from_elements_at_0_K_eV": {"Si": 0.0, "Al": -1.13}, "in_equilibrium_with": ["solid AlP from the Materials Project", "solid SiP from the Materials Project"]}}, "ground_state": {"method": "r²SCAN", "program": "our DFT code", "energy_above_hull_meV_per_atom": 3, "magnetic_order": "none"}, "notes_on_the_results": {"notes": ["Charges from +1 to −3 were calculated, in a supercell of 48 atoms whose images lie 10.2 Å apart. There, at one mean-value k-point, away from Γ, VASP relaxed 17 defect structures with PBEsol, and then, with r²SCAN, the best at each charge that the defect held. A relaxation stops, often at its first step in the second functional, once it is predicted to gain under 4 meV more in the first or 8 meV in the second, and that gain is counted. One that runs out of steps may have up to 50 meV left. The size correction (after Kumagai and Oba) uses a static permittivity of 10.9.", "Aligned by the mean electrostatic potential, HSE06's valence-band top lies 0.27 eV below r²SCAN's, and its conduction-band bottom 0.12 eV above r²SCAN's, whose gap is 1.89 eV with the supercell's settings. Unless it is said below, a deep level stays put while those edges move, so its depth changes by that edge's shift.", "The level (+1/0) is shallow: no deeper state of its electron was found by a search that began in PBEsol, and a hydrogen-like model with a calculated band mass of 0.39 free-electron masses binds it by roughly 0.044 eV. No negative state was found to be stable in the gap (though the crossing (+1/−1) lies only 0.15 eV inside the conduction band).", "At a charge of +1, it has 4 P at 2.29 Å, where Al had 4 P at 2.37 Å.", "At a charge of −1 it or the atoms near it can rearrange, but the best such structure that was found misses being stable by 0.35 eV where it comes nearest: it has 3 P at 2.28 Å, where Al had 4 P at 2.37 Å (of which 1 P is now 3.39 Å away), and lies 1.2 Å off the site.", "These energies put the crystal 3 meV per atom above its competing phases of other formulas, which is within the functional's error, so it is taken as level with them, which narrows the chemical potentials' range or fixes them.", "With the Fermi level at the valence-band top, the formation energy is 6.83 eV at a charge of −2 and 10.07 eV at −3. By these runs those charges are never stable, and in a larger cell the defect may not keep them.", "With the Fermi level less than 1.02 eV above the valence-band top its energy is below zero, so it would form until it had pushed the Fermi level back."]}, "run_times": {"this_property": ["Our DFT code, r²SCAN single point (8 atoms, 75 k-points): 3 s on 4 vCPUs (AMD EPYC 9R45).", "Our DFT code, HSE06 single point with band energies (8 atoms, 75 k-points, bands at 3 k-points): 34 s on 16 vCPUs (AMD EPYC).", "Our DFT code, r²SCAN single point with band energies (8 atoms, 147 k-points, bands at 4 k-points): 13 s on 4 vCPUs (Intel Xeon Platinum 8259CL).", "Our DFT code, r²SCAN DFPT Γ-point phonons, permittivity and Born charges with their ground state (8 atoms, 5×5×5 k-mesh, further k-points of its own for the field's response): 97 s on 4 vCPUs (Intel Xeon Platinum 8259CL).", "pydefect, finite-size charge corrections, 18 runs: 2 s each on 4 vCPUs (AMD EPYC), summing to 36 s.", "Its runs, timed or not, include those on the perfect crystal, and any on an element, but not those behind its hull of competing phases."]}}